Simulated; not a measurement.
{"material": "amorphous In₂Zn₂O₅ on GaN", "family": "amorphous insulators on GaN and silicon carbide", "design": {"channel": "GaN", "host": "Zn", "guest": "In", "share": 0.5, "nitrogen": 0}, "what": "one cell of amorphous In₂Zn₂O₅", "formula": "In28Zn28O70", "method": "Quenched from the melt with the learned potential PET-MAD, which also gave the vibrations, and relaxed with its cell in r²SCAN (our DFT code). The gap with vibrations is from one snapshot, so its difference from the gap at rest is noisy. A gap is at Γ. It passes over one filled level for every 20 anions, and up to as many empty ones that are spread over fewer than ten atoms. The optical permittivity is from r²SCAN in VASP.", "check_against_measurements": {"summary": "Barriers for holes were compared with 18 photoemission values from three groups, mostly of simple oxides on GaN. A change of insulator within one group's values was 0.63 eV off, against 1.03 eV for predicting no change, but among the metal oxides alone it was hardly better than predicting no change. Barriers for electrons failed the same check (1.6 eV off, no better than no change), and oxynitrides, the interface's own dipole and the other properties are unchecked.", "properties": {"barrier for holes": {"bar": "missed, with an error in a change of 0.63 eV, where 0.5 was allowed and predicting no change gives 1.03", "least_change_taken_as_resolved": "0.65 eV"}}, "failed": {"barrier for electrons": "an error in a change of 1.63 eV, against a bar of 0.50 and 1.60 for predicting no change"}}, "known_limit": "Against 12 measured cases on GaN and SiC, ten of this method's conduction edges were within about 0.8 eV, as often high as low. MgO's was about 3 eV too low, and that of an oxide of Al and Ti 1.5 eV too high. So a change in the barrier for electrons between insulators was no better than predicting none.", "caveats": ["By our own rule, a cell is partly crystallised if its cations' strongest Bragg peak is over half a perfect crystal's. Glassy ones have 0.15 to 0.4 of it, and some lie between.", "The hybrid's gaps of these glasses can miss those of real films by about 2 eV either way. Silica's is 9.9 eV against a measured 8.9 (Afanas'ev and Stesmans, 2000), and MgO's barriers on GaN are 2.3 eV for holes and 0.1 for electrons, against a measured 1.2 and 2.8 (Supardan and colleagues, 2019)."], "quench_ps": 14.4, "partly_crystallised": false, "density_g_cm3": 6.281, "optical_permittivity_zz": 4.85, "gap_ev": {"r2scan": 0.988, "hse06": 2.052, "dielectric_dependent_pbe0": 2.364, "dielectric_dependent_pbe0_with_vibrations": 2.285}, "cations": {"In": {"anions_around": 5.286, "median_bond_angstrom": 2.154}, "Zn": {"anions_around": 4.0, "median_bond_angstrom": 1.989}}, "largest_force_left_ev_angstrom": 0.047, "structure_from_learned_potential": {"lattice_angstrom": [[11.791, 0.0, 0.0], [0.0, 11.791, 0.0], [0.0, 0.0, 11.791]], "sites_fractional": [["Zn", 0.6232, 0.5963, 0.5214], ["O", 0.9236, 0.5687, 0.3764], ["O", 0.0638, 0.1512, 0.1024], ["O", 0.9031, 0.2112, 0.6865], ["O", 0.9829, 0.7362, 0.8811], ["O", 0.2052, 0.5426, 0.3947], ["O", 0.1895, 0.9864, 0.2901], ["Zn", 0.5256, 0.4609, 0.7723], ["O", 0.6493, 0.5237, 0.6708], ["Zn", 0.737, 0.3797, 0.6632], ["O", 0.7324, 0.6454, 0.9184], ["O", 0.9724, 0.5169, 0.0127], ["O", 0.2222, 0.3116, 0.9842], ["O", 0.7821, 0.3448, 0.509], ["In", 0.7408, 0.851, 0.6008], ["O", 0.5152, 0.2479, 0.5024], ["Zn", 0.6997, 0.0272, 0.0284], ["In", 0.3443, 0.9164, 0.3446], ["Zn", 0.9742, 0.2448, 0.2105], ["Zn", 0.1243, 0.451, 0.9688], ["O", 0.4757, 0.3718, 0.9128], ["Zn", 0.8627, 0.2809, 0.9885], ["Zn", 0.4309, 0.3845, 0.557], ["In", 0.8192, 0.0016, 0.3184], ["Zn", 0.6559, 0.2843, 0.4256], ["Zn", 0.7775, 0.7891, 0.1401], ["In", 0.1105, 0.1711, 0.924], ["Zn", 0.0989, 0.1005, 0.364], ["O", 0.2156, 0.0317, 0.8477], ["In", 0.2967, 0.6752, 0.1518], ["In", 0.0284, 0.3458, 0.7277], ["In", 0.1903, 0.7696, 0.6044], ["Zn", 0.4414, 0.376, 0.067], ["O", 0.1406, 0.4831, 0.7923], ["Zn", 0.4818, 0.8522, 0.0903], ["Zn", 0.7126, 0.2095, 0.2126], ["In", 0.9149, 0.5422, 0.5626], ["O", 0.6495, 0.0778, 0.7816], ["O", 0.2107, 0.7452, 0.7939], ["O", 0.8116, 0.6893, 0.5428], ["Zn", 0.2224, 0.2367, 0.1473], ["O", 0.3097, 0.0828, 0.0632], ["In", 0.526, 0.1463, 0.6551], ["O", 0.5888, 0.7445, 0.5937], ["Zn", 0.5898, 0.9318, 0.8004], ["O", 0.6077, 0.3003, 0.7245], ["In", 0.9188, 0.2294, 0.5109], ["O", 0.3756, 0.4197, 0.7072], ["O", 0.582, 0.9876, 0.5785], ["O", 0.1317, 0.7212, 0.2299], ["Zn", 0.6754, 0.3873, 0.103], ["In", 0.4587, 0.8565, 0.5825], ["O", 0.0226, 0.3799, 0.5406], ["In", 0.5404, 0.5029, 0.2912], ["In", 0.9849, 0.9432, 0.5635], ["O", 0.9535, 0.93, 0.2288], ["O", 0.1205, 0.9207, 0.6749], ["O", 0.4901, 0.5024, 0.464], ["O", 0.4066, 0.7245, 0.0101], ["Zn", 0.3535, 0.5964, 0.4383], ["O", 0.9877, 0.0363, 0.8941], ["O", 0.8776, 0.9245, 0.7076], ["In", 0.2042, 0.0836, 0.6611], ["In", 0.9494, 0.0011, 0.0694], ["O", 0.7304, 0.3847, 0.9439], ["O", 0.4363, 0.1624, 0.8202], ["O", 0.4343, 0.8854, 0.7892], ["Zn", 0.3661, 0.7277, 0.8473], ["In", 0.8396, 0.0789, 0.7862], ["In", 0.0773, 0.6529, 0.3881], ["Zn", 0.2172, 0.9584, 0.1227], ["O", 0.173, 0.2353, 0.7536], ["O", 0.3776, 0.2923, 0.1834], ["O", 0.0723, 0.1007, 0.5311], ["O", 0.7962, 0.0802, 0.1543], ["Zn", 0.8084, 0.6964, 0.3731], ["O", 0.5089, 0.8672, 0.3903], ["O", 0.3029, 0.8734, 0.5111], ["In", 0.3525, 0.1963, 0.4234], ["O", 0.6852, 0.1246, 0.3569], ["Zn", 0.6313, 0.6694, 0.7485], ["O", 0.3211, 0.6491, 0.5929], ["O", 0.2007, 0.2215, 0.318], ["Zn", 0.0796, 0.8651, 0.294], ["O", 0.41, 0.6314, 0.281], ["O", 0.8834, 0.4655, 0.7261], ["O", 0.6107, 0.7555, 0.1276], ["Zn", 0.5763, 0.0199, 0.4123], ["O", 0.6972, 0.8171, 0.7775], ["In", 0.6148, 0.2374, 0.8909], ["O", 0.9961, 0.3095, 0.9027], ["O", 0.5953, 0.2249, 0.0764], ["In", 0.3815, 0.0189, 0.9058], ["O", 0.2835, 0.3356, 0.5016], ["O", 0.1872, 0.5949, 0.038], ["In", 0.4595, 0.1343, 0.1498], ["Zn", 0.8232, 0.7923, 0.88], ["O", 0.4964, 0.6201, 0.8324], ["O", 0.0683, 0.8172, 0.4568], ["O", 0.7476, 0.8328, 0.3003], ["O", 0.8391, 0.3361, 0.1495], ["O", 0.8925, 0.6706, 0.1624], ["O", 0.5313, 0.9975, 0.0272], ["O", 0.3416, 0.8551, 0.1788], ["In", 0.8413, 0.5132, 0.8939], ["In", 0.0405, 0.6973, 0.0601], ["O", 0.0657, 0.6322, 0.6123], ["In", 0.5683, 0.6353, 0.9981], ["In", 0.0976, 0.888, 0.853], ["O", 0.7775, 0.1509, 0.9373], ["In", 0.3253, 0.3057, 0.8331], ["O", 0.8072, 0.8934, 0.0117], ["O", 0.435, 0.0767, 0.3181], ["O", 0.8291, 0.9627, 0.4899], ["Zn", 0.075, 0.6359, 0.7847], ["O", 0.1007, 0.8775, 0.0366], ["O", 0.551, 0.4981, 0.1092], ["Zn", 0.5895, 0.7603, 0.2983], ["O", 0.6374, 0.3542, 0.2754], ["Zn", 0.2573, 0.5303, 0.6822], ["In", 0.9222, 0.4969, 0.1952], ["O", 0.0499, 0.3883, 0.2479], ["O", 0.3569, 0.0996, 0.5808], ["In", 0.1466, 0.3778, 0.4001], ["O", 0.6584, 0.6191, 0.3571], ["O", 0.9401, 0.1579, 0.3489]]}, "structure_after_r2scan": {"lattice_angstrom": [[11.82, 0.067, 0.106], [0.067, 11.741, -0.131], [0.106, -0.131, 11.749]], "sites_fractional": [["Zn", 0.6254, 0.5991, 0.512], ["O", 0.9305, 0.5568, 0.3752], ["O", 0.0617, 0.1455, 0.1033], ["O", 0.8977, 0.2093, 0.6886], ["O", 0.9891, 0.7344, 0.882], ["O", 0.203, 0.5376, 0.375], ["O", 0.1899, 0.9902, 0.2907], ["Zn", 0.5289, 0.4574, 0.7789], ["O", 0.6441, 0.5209, 0.6585], ["Zn", 0.7376, 0.3791, 0.665], ["O", 0.7434, 0.6456, 0.9354], ["O", 0.9774, 0.5182, 0.0141], ["O", 0.2189, 0.3152, 0.9865], ["O", 0.7783, 0.34, 0.5082], ["In", 0.7392, 0.8562, 0.5979], ["O", 0.5128, 0.2527, 0.5108], ["Zn", 0.701, 0.0207, 0.0301], ["In", 0.343, 0.9222, 0.3462], ["Zn", 0.9639, 0.2361, 0.2092], ["Zn", 0.1287, 0.4569, 0.9612], ["O", 0.474, 0.3677, 0.9168], ["Zn", 0.859, 0.2746, 0.992], ["Zn", 0.443, 0.3991, 0.5644], ["In", 0.8207, 0.0015, 0.3198], ["Zn", 0.6518, 0.2874, 0.4242], ["Zn", 0.7791, 0.787, 0.1389], ["In", 0.1106, 0.1711, 0.9294], ["Zn", 0.1028, 0.1059, 0.3686], ["O", 0.2185, 0.0293, 0.8516], ["In", 0.2978, 0.681, 0.148], ["In", 0.0229, 0.3396, 0.7299], ["In", 0.1948, 0.763, 0.6051], ["Zn", 0.4296, 0.3983, 0.065], ["O", 0.1361, 0.4752, 0.7844], ["Zn", 0.4811, 0.8583, 0.0874], ["Zn", 0.6979, 0.201, 0.209], ["In", 0.9116, 0.5441, 0.5653], ["O", 0.6527, 0.0705, 0.778], ["O", 0.2147, 0.7425, 0.7924], ["O", 0.8101, 0.6895, 0.5345], ["Zn", 0.1991, 0.2982, 0.1636], ["O", 0.3263, 0.0755, 0.0604], ["In", 0.5353, 0.146, 0.658], ["O", 0.5876, 0.7505, 0.5847], ["Zn", 0.5973, 0.9224, 0.8236], ["O", 0.6132, 0.2991, 0.7323], ["In", 0.9127, 0.2225, 0.5135], ["O", 0.3805, 0.4192, 0.7156], ["O", 0.5877, 0.9937, 0.5696], ["O", 0.1328, 0.722, 0.2285], ["Zn", 0.6741, 0.3855, 0.1072], ["In", 0.4601, 0.8708, 0.5862], ["O", 0.0154, 0.376, 0.5434], ["In", 0.5377, 0.5078, 0.2857], ["In", 0.9871, 0.9401, 0.5645], ["O", 0.9539, 0.9265, 0.2272], ["O", 0.1204, 0.9157, 0.6766], ["O", 0.4901, 0.5055, 0.4572], ["O", 0.4084, 0.7261, 0.0068], ["Zn", 0.3479, 0.5954, 0.4293], ["O", 0.9888, 0.0349, 0.8921], ["O", 0.8769, 0.9193, 0.7064], ["In", 0.2027, 0.0763, 0.6666], ["In", 0.9518, 0.9971, 0.0683], ["O", 0.7286, 0.3807, 0.9495], ["O", 0.4392, 0.1608, 0.8196], ["O", 0.4379, 0.8811, 0.7766], ["Zn", 0.3686, 0.7215, 0.8439], ["In", 0.839, 0.075, 0.7879], ["In", 0.0773, 0.6528, 0.3863], ["Zn", 0.2195, 0.9671, 0.1221], ["O", 0.1725, 0.2321, 0.7573], ["O", 0.3604, 0.3284, 0.1877], ["O", 0.0734, 0.0989, 0.536], ["O", 0.7979, 0.0792, 0.1549], ["Zn", 0.8134, 0.6906, 0.3626], ["O", 0.5069, 0.8761, 0.3848], ["O", 0.3051, 0.8679, 0.5119], ["In", 0.347, 0.206, 0.4493], ["O", 0.6857, 0.1271, 0.3572], ["Zn", 0.6244, 0.67, 0.7324], ["O", 0.3093, 0.6296, 0.5854], ["O", 0.2082, 0.2281, 0.3365], ["Zn", 0.0815, 0.8686, 0.2937], ["O", 0.4069, 0.6344, 0.2771], ["O", 0.8786, 0.4651, 0.7281], ["O", 0.6109, 0.7627, 0.1289], ["Zn", 0.5727, 0.0262, 0.405], ["O", 0.701, 0.8067, 0.7747], ["In", 0.6108, 0.2306, 0.8964], ["O", 0.9904, 0.3054, 0.904], ["O", 0.5827, 0.2076, 0.081], ["In", 0.3868, 0.0142, 0.8995], ["O", 0.2773, 0.3595, 0.524], ["O", 0.1915, 0.5974, 0.0329], ["In", 0.4325, 0.1653, 0.1661], ["Zn", 0.8272, 0.7855, 0.8759], ["O", 0.5052, 0.6183, 0.8334], ["O", 0.0722, 0.8169, 0.4553], ["O", 0.75, 0.8339, 0.3027], ["O", 0.8402, 0.3392, 0.1534], ["O", 0.8958, 0.6691, 0.173], ["O", 0.5485, 0.9678, 0.9846], ["O", 0.343, 0.8599, 0.1788], ["In", 0.8431, 0.5071, 0.9007], ["In", 0.0419, 0.6993, 0.0619], ["O", 0.0623, 0.6316, 0.6081], ["In", 0.5746, 0.6419, 0.9975], ["In", 0.1021, 0.8848, 0.8548], ["O", 0.7722, 0.1472, 0.9409], ["In", 0.3257, 0.303, 0.8334], ["O", 0.8143, 0.8887, 0.0111], ["O", 0.4274, 0.0914, 0.3262], ["O", 0.833, 0.9721, 0.4928], ["Zn", 0.082, 0.632, 0.7814], ["O", 0.1058, 0.8782, 0.0378], ["O", 0.5535, 0.5029, 0.1057], ["Zn", 0.5931, 0.7655, 0.2992], ["O", 0.6256, 0.3495, 0.2712], ["Zn", 0.2461, 0.4944, 0.6522], ["In", 0.9315, 0.4924, 0.1934], ["O", 0.0633, 0.3755, 0.2361], ["O", 0.3579, 0.0967, 0.5887], ["In", 0.1412, 0.3808, 0.4105], ["O", 0.661, 0.6194, 0.3477], ["O", 0.9434, 0.156, 0.3503]]}, "run_times": ["r²SCAN and HSE06 on the channel's crystal in our DFT code (4 atoms): 11 s on 16 vCPUs (Intel Xeon).", "melt, quench and vibrations of the glass with PET-MAD, 6 runs (126 atoms): 2,170 to 3,081 s each on 4 vCPUs (AMD EPYC).", "r²SCAN relaxation of the glass in our DFT code, 6 runs (126 atoms): 197 to 872 s each on 16 vCPUs (AMD EPYC).", "levels of the glass in our DFT code, once with HSE06 and twice with dielectric-dependent PBE0, 6 runs (126 atoms): 428 to 896 s each on 16 vCPUs (AMD EPYC, Intel Xeon).", "melt and quench of the insulator on the channel with PET-MAD, 10 runs (312 atoms): 725 to 1,678 s each on 16 vCPUs (AMD EPYC, Intel Xeon).", "r²SCAN relaxation of the stack in our DFT code, 10 runs (402 atoms): 415 to 850 s each on 16 vCPUs (AMD EPYC, Intel Xeon)."]}